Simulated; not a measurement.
{"formula": "Ba5AgGa2", "space_group": "I4/mcm", "property": "electric field gradients and quadrupole couplings", "method": {"name": "r²SCAN", "program": "dft", "known_error": "In our tests on 74 crystals, 83 quadrupole couplings of various elements lay typically 10% from the measured ones, and within 25% four times in five, though small ones can be far off."}, "notes": ["The gradients are for atoms at rest. Vzz is the tensor's principal value of largest size. A coupling is the size of eQVzz/h, for the isotope's tabulated quadrupole moment Q (Stone, IAEA, INDC(NDS)-0833, 2021). A site's number counts its element's sites in the structure's order."], "caution": "Some of these results are doubtful; see the notes after them.", "structure": {"cell": {"a": 8.552, "c": 17.899}, "sites": [["Ba", "4c", 0, 0, 0], ["Ba", "16l", 0.176, 0.676, 0.1419], ["Ag", "4a", 0, 0, 0.25], ["Ga", "8h", 0.3962, 0.8962, 0]], "relaxed_in": "r²SCAN", "starting_structure": "a calculated one from the Alexandria database"}, "values": {"sites": {"Ba1": {"Vzz_1e21_V_per_m2": 9.66, "asymmetry": 0.0, "isotope": "137Ba", "quadrupole_coupling_size_MHz": 55.1, "highest_NQR_line_MHz": 27.6}, "Ba2": {"Vzz_1e21_V_per_m2": -3.91, "asymmetry": 0.39, "isotope": "137Ba", "quadrupole_coupling_size_MHz": 22.3, "highest_NQR_line_MHz": 11.4}, "Ag": {"Vzz_1e21_V_per_m2": -7.96, "asymmetry": 0.0}, "Ga": {"Vzz_1e21_V_per_m2": 5.79, "asymmetry": 0.88, "Vzz_axis": "at right angles to c", "isotope": "69Ga", "quadrupole_coupling_size_MHz": 24.0, "highest_NQR_line_MHz": 13.4}}}, "ground_state": {"method": "r²SCAN", "program": "dft", "energy_above_hull_meV_per_atom": 27, "magnetic_order": "none"}, "notes_on_the_results": {"notes": ["By Löwdin's projections, Ga's p orbital along the axis of Vzz holds 0.68 electrons, and the two across it 0.81 each on average. These counts move charge from anions to cations, so they compare only between sites with like neighbours, and to about 0.03 electron. In our tests an imbalance of under 0.2 electron followed the gradient poorly.", "At Ba1, Ba2 and Ag, a coarser mesh of k-points may change the gradient by up to a quarter, or by 0.04 × 10²¹ V/m² where it is small.", "Where the asymmetry is near 1, Vzz's sign and axis say little."]}, "run_times": {"this_property": ["r²SCAN single point with electric field gradients, 2 runs (16 atoms): 16 s (147 k-points) and 19 s (288 k-points) on 16 vCPUs (AMD EPYC).", "r²SCAN single point (16 atoms, 147 k-points): 16 s on 16 vCPUs (AMD EPYC).", "Together these used 14 vCPU-minutes."]}}